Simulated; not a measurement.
{"formula": "Co3Pt5", "space_group": "Cmmm", "property": "relaxed structure and formation energy", "method": {"name": "r²SCAN", "program": "our DFT code", "known_error": "On magnetic metals in our tests, it missed measured formation enthalpies by 0.08 eV per atom and volumes by 2% on average. Its competing phases and elements may have used one too. Put on one zero, their energies agreed within 0.13 meV per atom in nine of ten, but about one magnetic run in fifty ended in another state."}, "notes": ["A learned potential took the relaxation's first steps, and DFT finished it. No distortion of lower symmetry was looked for, except any that an order of spins or orbitals brings, so the crystal may be unstable against one.", "The values with spin–orbit coupling rest on a further run, with no atom moved and the spins started along c. All the others leave it out. In our tests on six compounds, our DFT code and VASP differed by 0.01 eV per atom on average in the coupling's effect on the formation energy.", "The hull is built from a list of measured and predicted phases of these elements, in the same method. Most of those were relaxed by a learned potential and then loosely by DFT, which in a few left the potential's cell as it was.", "In our tests the cohesive energies of 22 transition metals missed by 0.4 eV per atom on average, and a compound carries its elements' errors in proportion.", "The states at the Fermi level are averaged over about 0.1 eV.", "A label such as Co1 counts that element's sites, in the structure's order.", "The formation energy is relative to ferromagnetic fcc Co (lower in r²SCAN than its usual form) and fcc Pt.", "r²SCAN puts the magnetic metals Cr, Fe and Co too low in energy beside many of their compounds, so one that has been made can seem unstable, most of all where that element is among its competing phases. In our tests, the formation energies of CoSb, Co₂P, Zr₂Co, HfCo₂, FeGe, FeSi and Cr₃Si lay about 0.1 to 0.2 eV per atom above measured ones, but those of Pt's alloys with Cr or Fe (CrPt₃, FePt, FePt₃ and Fe₃Pt) lay about as far below.", "r²SCAN can give a metal moments that are too large, or that the real one lacks, and can choose the wrong order."], "caution": "Some of these results are doubtful; see the notes after them.", "values": {"formation_energy_eV_per_atom": -0.133, "energy_above_hull_meV_per_atom": 16, "cohesive_energy_eV_per_atom": 5.46, "band_gap_eV": 0.0, "states_at_fermi_level_per_eV_per_atom": 0.62, "unenhanced_sommerfeld_coefficient_mJ_per_K2_per_mol_of_atoms": 1.47, "density_g_per_cm3": 17.07, "volume_Å3_per_atom": 14.01, "magnetic_order": "ferromagnetic", "kind_of_order_is_decided_in_this_method": true, "net_moment_μB_per_formula_unit": 8.22, "formation_energy_with_spin_orbit_eV_per_atom": -0.108, "band_gap_with_spin_orbit_eV": 0.0, "states_at_fermi_level_with_spin_orbit_per_eV_per_atom": 0.81, "dimensions_of_bonding": 3, "is_polar": false, "nearest_neighbours_Å": {"Co–Pt": 2.63, "Pt–Pt": 2.71}, "neighbours": {"Co1": "8 Pt (4 at 2.63 and 4 at 2.71 Å) and 4 Co at 2.71 Å [cuboctahedron]", "Co2": "10 Pt at 2.64 to 2.78 Å and 2 Co at 2.71 Å [cuboctahedron]", "Pt1": "8 Pt (4 at 2.71 and 4 at 2.77 Å) and 4 Co at 2.71 Å [cuboctahedron]", "Pt2": "6 Co (4 at 2.70 and 2 at 2.71 Å) and 6 Pt at 2.71 Å [cuboctahedron]", "Pt3": "6 Co (2 at 2.63, 2 at 2.64 and 2 at 2.78 Å) and 6 Pt (4 at 2.71 and 2 at 2.77 Å) [cuboctahedron]"}, "lowest_mixture_of_other_formulas": [{"formula": "CoPt2", "space_group": "I4/mmm", "share_of_atoms": 0.9, "formation_energy_eV_per_atom": -0.152, "structure_is_from": "Alexandria"}, {"formula": "Co3Pt", "space_group": "P6_3/mmc", "share_of_atoms": 0.1, "formation_energy_eV_per_atom": -0.117, "structure_is_from": "the Materials Project"}], "energy_above_that_mixture_meV_per_atom": 16}, "structure": {"cell": {"a": 7.619, "b": 7.713, "c": 3.814}, "sites": [["Co", "2a", 0, 0, 0], ["Co", "4j", 0, 0.25, 0.5], ["Pt", "2b", 0.5, 0, 0], ["Pt", "4e", 0.25, 0.25, 0], ["Pt", "4h", 0.2369, 0, 0.5]], "relaxed_in": "r²SCAN", "before_relaxation": {"source": "a calculated one, made by putting other elements into a structure from the Materials Project or the Crystallography Open Database and relaxing it with the learned potential PET-OMat", "space_group": "Cmmm", "cell": {"a": 7.651, "b": 7.713, "c": 3.813}, "sites": [["Co", "2a", 0, 0, 0], ["Co", "4j", 0, 0.2463, 0.5], ["Pt", "2b", 0.5, 0, 0], ["Pt", "4e", 0.25, 0.25, 0], ["Pt", "4h", 0.2363, 0, 0.5]]}}, "notes_on_the_results": {"notes": ["Another structure of this formula, one from Alexandria in space group P4/mmm, lies 16 meV per atom below the crystal. That structure has a formation energy of −0.149 eV per atom and 13.9 Å³ per atom, and is listed with 8 atoms in its primitive cell. On its own mesh of k-points, that structure's gap is zero in r²SCAN.", "Spin–orbit coupling's change in the states at the Fermi level is so large that it may come from a sharp peak in the density of states, and is then unreliable."]}, "run_times": {"relaxation_and_ground_state": ["The learned potential PET-OMat, first guess at the structure, which DFT may not use (8 atoms): 11 s on 4 vCPUs (AMD EPYC).", "Our DFT code, r²SCAN single point, 7 runs (8 atoms): from 11 s (350 k-points, light settings) to 51 s (350 k-points, spin-polarised, light settings) on 4 vCPUs (AMD EPYC), summing to 3.2 min.", "Our DFT code, r²SCAN single point, 12 runs (spin-polarised): from 12 s to 42 s (both of those: 16 atoms, 192 k-points, light settings) on 16 vCPUs (AMD EPYC), summing to 4.6 min.", "Our DFT code, r²SCAN relaxation, 4 runs (spin-polarised): from 16 s (8 atoms, 350 k-points, 5 steps) to 39 s (16 atoms, 400 k-points, 4 steps) on 16 vCPUs (AMD EPYC), summing to 94 s.", "Our DFT code, r²SCAN single point (8 atoms, 350 k-points, spin-polarised, light settings): 85 s on 4 vCPUs (AMD EPYC).", "Our DFT code, r²SCAN single point (16 atoms, 192 k-points, spin-polarised, light settings): 66 s on 16 vCPUs (AMD EPYC).", "Our DFT code, r²SCAN single point with band energies (8 atoms, 800 k-points, bands at 283 k-points, spin-polarised): 23 s on 16 vCPUs (AMD EPYC).", "Our DFT code, r²SCAN single point with density of states (8 atoms, 216 k-points, 1,728-point k-mesh for the density of states, spin-polarised): 12 s on 16 vCPUs (AMD EPYC).", "Our DFT code, r²SCAN+SOC single point with density of states (8 atoms, 216 k-points, 1,728-point k-mesh for the density of states): 2.8 min on 16 vCPUs (AMD EPYC).", "Together these used 3.2 vCPU-hours."]}}